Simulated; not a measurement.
{"formula": "NiPd6Cu", "space_group": "C2/m", "property": "magnetocrystalline anisotropy and orbital moments", "method": {"name": "r²SCAN with spin–orbit coupling, in the projected form, by second variation, summed by tetrahedra", "program": "dft", "known_error": "On 20 ferromagnetic metals in our tests, given their measured structures and orders, it had the measured easy direction for 16 and the anisotropy constant within a factor of two for 10, but another order can reverse its sign. r²SCAN has no unique form for spins that can tilt. On 60 random magnets with small cells, in the DFT code but with smearing, older PAW data and coarser k-meshes, the spin–orbit part in its multicollinear form, which we trust less, differed from the projected form's by a median of 21%, and had the other sign for 6. In the projected form, second variation came within 10% of self-consistent runs for 56 of the 58 of those that had both."}, "notes": ["The anisotropy field is 2K/M, the magnetic hardness is √(K/μ₀M²), and the bound on the energy product is for a coercivity as large as that field.", "The anisotropy is for 0 K, and includes the dipolar energy. We haven't tested the orbital moments against measurements.", "An element's sites are numbered as they come in the structure.", "The remaining notes are on the crystal's structure and ground state.", "r²SCAN can give a metal moments that are too large, or that the real one lacks, and can choose the wrong order."], "values": {"anisotropy_constant_MJ_per_m3": 0.2, "anisotropy_energy_meV_per_magnetic_atom": 0.14, "easy_axis": "[1 0 0.59]", "hard_axis": "b", "direction_is_clear_of_the_k_point_error": true, "anisotropy_field_T": 2.0, "magnetic_hardness_parameter": 1.97, "bound_on_the_energy_product_kJ_per_m3": 13, "spin_magnetisation_T": 0.26, "orbital_moments_μB": {"spins along [1 0 0.59]": {"Ni": 0.089, "Pd1": 0.025, "Pd2": 0.028, "Pd3": 0.024, "Cu": 0.002}, "spins along [−0.10 0 1]": {"Ni": 0.078, "Pd1": 0.024, "Pd2": 0.027, "Pd3": 0.027, "Cu": 0.003}}}, "structure": {"cell": {"a": 8.596, "b": 3.848, "c": 7.613, "beta": 115.94}, "sites": [["Ni", "2a", 0, 0, 0], ["Pd", "4i", 0.2451, 0, 0.8744], ["Pd", "4i", 0.2505, 0, 0.3753], ["Pd", "4i", 0.4985, 0, 0.753], ["Cu", "2c", 0, 0, 0.5]], "relaxed_in": "r²SCAN", "starting_structure": "a calculated one from the Alexandria database"}, "ground_state": {"method": "r²SCAN", "program": "dft", "energy_above_hull_meV_per_atom": 23, "magnetic_order": "ferromagnetic"}, "notes_on_the_results": {"notes": ["Spin–orbit coupling is added to the collinear state by second variation. In r²SCAN the spin moments within atomic spheres are Ni 1.23, Pd1 0.24, Pd2 0.23, Pd3 0.22, Cu 0.03 μB.", "The easiest direction is [1 0 0.59]. Spins along [−0.10 0 1] cost 0.145 meV per magnetic atom more, and along b, the hardest, 0.278. The barrier between the first two is K = 0.205 MJ/m³, to within about 0.047 from the k-points and how they are summed.", "In meV per magnetic atom, the energy along [−0.10 0 1] less that along [1 0 0.59] is made of +0.124 from spin–orbit coupling in second variation with smearing, +0.019 from removing the smearing and +0.002 from the dipolar fields between the atoms (without a sample's shape). Half the change in each element's spin–orbit energy is Ni +0.065, Pd +0.019, Cu +0.001. That splits what two elements cause together equally between them, and would add up to the first part if second order were exact.", "Orbital moments are means over a site's atoms, projected on orthogonalised (Löwdin) atomic orbitals, in second variation, and positive where parallel to the atom's spin.", "The dipolar part is summed over the spin density of the run without spin–orbit coupling. It leaves out each atom's field on itself, taking an atom to be all the points that lie nearest to it.", "In its projected form, r²SCAN sees the spin density only along the direction that is being tested, so a tilt of the spins away from that direction has no exchange field.", "The finest k-mesh has 10,800 points. The directions' energies are summed on it by tetrahedra, which have no smearing but converge more slowly with the k-mesh. The density, the spin and orbital moments and the elements' shares have a Gaussian smearing of 0.1 eV. The PAW data and the cutoff, of 528 eV, are the defaults of the DFT code."]}, "run_times": {"this_property": ["r²SCAN single point (8 atoms, 400 k-points, spin-polarised): 61 s on 8 vCPUs (Intel Xeon).", "NumPy and SciPy, dipolar sum over the spin density: 5 s on 8 vCPUs (Intel Xeon).", "r²SCAN single point with force-theorem magnetic anisotropy, continued from the converged state, 2 runs (8 atoms, 400 k-points, spin-polarised): 8.1 min (3,200-point k-mesh for the non-self-consistent bands) and 22 min (10,800-point k-mesh for the non-self-consistent bands) on 8 vCPUs (Intel Xeon).", "Together these used 4.1 vCPU-hours."]}}